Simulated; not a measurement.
{"formula": "Y2NiAl8", "space_group": "P4/mmm", "property": "orbital make-up of the electronic states", "method": {"name": "r²SCAN, with Löwdin's projections of the states", "program": "our DFT code", "known_error": "In our tests on 61 crystals, our DFT code and VASP agreed within 0.05 eV on a centre and 1 point on a share nine times in ten, but another choice of orbitals often changes a share by 10 to 60% of itself, and typically moves a centre by 0.1 eV, or by 0.3 for an early metal's d and 0.7 for a metal's p."}, "notes": ["Our DFT code projects the states on free atoms' orbitals, made orthogonal by Löwdin's method, and our own script averages over energy, so counts and shares are approximate.", "A shell's centre is the mean energy of the middle 80% of its filled states, over all its element's atoms, and its marks are the means around their 10% and 90% points. Its count includes its share of the bonds, so a formally empty shell has one too.", "Energies are from the Fermi level, and states are counted down to −12 eV, or −17 for Y 4d and Al 3p. A shell may have gaps between its marks, so its centre is a mean and needn't be a level. Weight in a distant band can pull a mark far out, and the centre too.", "Densities of states are of both spins, and are converged to about 5%, except beside narrow peaks and in dips. Those at the Fermi level are averaged over about 0.1 eV, so beside a steep edge they take in its tail.", "The rest of the states lies in shells that aren't named, such as most elements' outer s, or in no orbital, as between the atoms. Most metals' empty p shells aren't projected on, so their neighbours' counts and shares take in part of that weight.", "The d shell of Y is wide enough to take in part of the neighbours' states, so its weight in the filled states and at the Fermi level can be too high."], "structure": {"cell": {"a": 4.219, "c": 11.044}, "sites": [["Y", "2g", 0, 0, 0.3082], ["Ni", "1a", 0, 0, 0], ["Al", "2e", 0, 0.5, 0.5], ["Al", "2h", 0.5, 0.5, 0.3026], ["Al", "4i", 0, 0.5, 0.1184]], "relaxed_in": "r²SCAN", "starting_structure": "a calculated one from the Alexandria database"}, "values": {"filled_shells": {"Y 4d": {"electrons_per_atom": 2.7, "centre_eV": -2.61, "lower_mark_eV": -5.9, "upper_mark_eV": -0.6}, "Ni 3d": {"electrons_per_atom": 8.9, "centre_eV": -2.81, "lower_mark_eV": -3.9, "upper_mark_eV": -1.7}, "Al 3p": {"electrons_per_atom": 2.1, "centre_eV": -3.46, "lower_mark_eV": -7.3, "upper_mark_eV": -1.0}}, "states_at_the_fermi_level_per_eV_per_atom": 0.26, "mean_states_per_eV_per_atom_in_ranges_from_the_fermi_level": {"−1.5 to 0 eV": 0.31, "−0.3 to 0 eV": 0.29, "0 to 0.3 eV": 0.28, "0 to 1.5 eV": 0.38}, "shares_at_the_fermi_level_percent": {"Al 3p": 50, "Y 4d": 29, "Ni 3d": 8, "the rest": 13}, "states_at_the_fermi_level_per_eV_per_atom_of_its_element": {"Y 4d": 0.42, "Ni 3d": 0.23, "Al 3p": 0.18}}, "ground_state": {"method": "r²SCAN", "program": "our DFT code", "energy_above_hull_meV_per_atom": 34, "magnetic_order": "none"}, "notes_on_the_results": {"notes": ["Within 1.5 eV of the Fermi level the density of states, per eV and atom and averaged over about 0.1 eV, is highest (0.54) at the lower end of that range. Within 1.5 eV of the Fermi level it is lowest (0.26) at −0.05 eV."]}, "run_times": {"this_property": ["Our DFT code, r²SCAN single point with density of states (11 atoms, 324 k-points, 1,536-point k-mesh for the density of states): 15 s on 16 vCPUs (AMD EPYC)."]}}